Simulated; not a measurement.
{"formula": "PuB4O8", "space_group": "C2/c", "property": "magnetic ground state among collinear orders", "method": {"name": "r²SCAN", "program": "dft", "known_error": "On compounds of Ce, Yb and the actinides in our tests, it told rightly whether a magnet has a net moment or is an antiferromagnet in 29 of 41, and gave moments to 30 of 43 that have no magnetic order."}, "notes": ["The moments are spins alone, and a site's is that within a sphere whose radius is about 0.4 of its atom's shortest bond.", "The values with spin–orbit coupling rest on a further run, with no atom moved and the spins started along c. All the others leave it out. A small change in an actinide's spin doesn't show that the coupling matters little.", "A partly filled 5f shell has several states in r²SCAN, and a calculation can end in one that is up to 0.1 eV per atom above the lowest, with another gap and another ranking of the magnetic orders.", "The moments on plutonium are the spins alone, without the orbital moment, which opposes the spin and is usually as large or larger. The real moments on plutonium, and their order, may be quite different, or they may vanish.", "r²SCAN puts the filled 5f levels of plutonium too high and the empty ones too low, so the real gap may be much wider than r²SCAN's, as it was by 1.5 to 2 eV in our tests of three dioxides."], "caution": "Some of these results are doubtful; see the notes after them.", "values": {"magnetic_order": "ferromagnetic", "kind_of_order_is_decided_in_this_method": false, "net_moment_μB_per_formula_unit": 4.0, "magnetisation_T": 0.42, "site_moments_μB": {"Pu": 3.63}, "with_spin_orbit": {"sizes_of_spin_moments_μB": {"Pu": 3.47}, "net_spin_moment_μB_per_formula_unit": 3.85}, "without_it_on_the_same_k_points": {"sizes_of_spin_moments_μB": {"Pu": 3.63}, "net_spin_moment_μB_per_formula_unit": 4.0}, "list_of_orders_from_another_structure_or_filling": [{"order": "spins opposed in half of the Pu–Pu pairs at 3.82 Å, all at 4.23 Å and none at 7.29 Å", "energy_meV_per_magnetic_atom": -45}, {"order": "spins opposed in half of the Pu–Pu pairs at 3.82 Å, all at 4.23 Å and all at 7.29 Å", "energy_meV_per_magnetic_atom": -45}, {"order": "spins opposed in half of the Pu–Pu pairs at 3.82 Å, none at 4.23 Å and half at 7.29 Å", "energy_meV_per_magnetic_atom": -45}, {"order": "parallel spins", "energy_meV_per_magnetic_atom": 0}, {"order": "spins opposed in all of the Pu–Pu pairs at 3.82 Å, all at 4.23 Å and half at 7.29 Å", "energy_meV_per_magnetic_atom": 5.8}]}, "structure": {"cell": {"a": 15.813, "b": 4.228, "c": 7.257, "beta": 114.09}, "sites": [["Pu", "4e", 0, 0.1469, 0.25], ["B", "8f", 0.1399, 0.3121, 0.9963], ["B", "8f", 0.1947, 0.1971, 0.7039], ["O", "8f", 0.0516, 0.2265, 0.9975], ["O", "8f", 0.1314, 0.1936, 0.8018], ["O", "8f", 0.1539, 0.3511, 0.5107], ["O", "8f", 0.2166, 0.1441, 0.1688]], "relaxed_in": "r²SCAN", "starting_structure": "a guess, made by putting other elements into another crystal's structure, and relaxing or resizing it with learned potentials"}, "ground_state": {"method": "r²SCAN", "program": "dft", "energy_above_hull_meV_per_atom": 6}, "notes_on_the_results": {"notes": ["By their coarse meshes of k-points, the list's energies can be several meV off.", "The magnetic order is undecided, since an order that lay near or below parallel spins in rougher runs has no final run on this structure. The values are for the lowest that has one.", "This is the lowest state found from nine collinear starts. The list's distances and energies, per Pu, are from rougher runs with fewer k-points, on the structure to which parallel spins first relaxed. With the two compared states relaxed and with the full k-points, the best other state lies 2.8 meV per Pu higher. The list leaves out further states, from +0.2 up.", "Parallel spins gain 56 meV per Pu by a distortion that changes the crystal's symmetry, to which an opposed order led. Much of that gain may come from another filling of the f orbitals, and not from the atoms' moves.", "A distortion to a lower symmetry strains the crystal by up to 0.2% and shifts atoms by up to 0.03 Å, which is averaged out in the structure that is given. Before that averaging, Pu has 8 O at 2.27 to 2.57 Å.", "Another order, which lay 0.2 meV per Pu above parallel spins in the rougher runs, has no final run on this state's structure. So their lead may be smaller.", "The list is from before parallel spins gained 56 meV per Pu, so its differences hold much of that gain, and aren't couplings of the spins."]}}